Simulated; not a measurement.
{"formula": "SrTiTeO6", "space_group": "P312", "property": "Pockels effect", "method": {"name": "r²SCAN perturbation theory for χ⁽²⁾, the Raman tensors, the Born charges and the vibrations at Γ, in a clamped cell at 0 K and at low optical frequency", "program": "The DFT code, with our own scripts for combining those by Veithen, Gonze and Ghosez's formula", "known_error": "In our tests on ten bulk crystals with gaps over 1.5 eV in r²SCAN, a main entry was typically 16% from the measured one and 0.6 to 1.3 times it, but three or four times off against films of AlN and GaN, and other entries were rougher."}, "notes": ["r is in Voigt's notation, with x along a and z along c. Symmetry gives the entries that aren't listed, and all change sign in the inverted crystal.", "Each largest value is over all polarisations of the light and directions of the field. The field's sense, which isn't given, is the one that makes r positive, and its parts' signs follow that.", "A field E changes the refractive index n by −n³rE/2.", "A direction in square brackets is a lattice vector's.", "The values leave out spin–orbit coupling.", "The remaining notes are on the crystal's structure and ground state.", "In a wide-gap oxide of Ti, V, Nb, Ta, Mo or W, the gap in r²SCAN is typically 0 to 15% below the measured edge of absorption, by our tests."], "structure": {"cell": {"a": 5.198, "c": 5.355}, "sites": [["Sr", "1a", 0, 0, 0], ["Ti", "1d", "1/3", "2/3", 0.5], ["Te", "1f", "2/3", "1/3", 0.5], ["O", "6l", 0.3852, 0.006, 0.7019]], "relaxed_in": "r²SCAN", "starting_structure": "a calculated one, made by putting other elements into a structure from the Materials Project or the Crystallography Open Database and relaxing it with the learned potential PET-OMat"}, "values": {"largest_r_pm_per_V": 4.31, "largest_n3r_pm_per_V": 35.7, "largest_n3r_over_the_permittivity_along_the_field_pm_per_V": 2.44, "of_the_largest_r": {"light_polarised": "at θ = 80° from z and φ = 60° from x", "field": "along [1 −1 0]", "electrons_part_pm_per_V": 0.82, "ions_part_pm_per_V": 3.49, "clamped_permittivity_along_the_field": 14.6, "vibrations_that_give_most": [{"frequency_cm-1": 316, "part_pm_per_V": 1.52, "kinetic_energy": "79% on O and 12% on Te"}, {"frequency_cm-1": 433, "part_pm_per_V": 1.26, "kinetic_energy": "89% on O and 11% on Te"}, {"frequency_cm-1": 495, "part_pm_per_V": 0.9, "kinetic_energy": "93% on O"}]}, "r_pm_per_V": {"r22": -4.17, "r41": 0.78}, "electrons_parts_pm_per_V": {"r22": -0.85, "r41": 0.0}, "ions_parts_pm_per_V": {"r22": -3.32, "r41": 0.78}, "refractive_indices_for_light_polarised": {"across c": 2.031, "along c": 1.725}}, "ground_state": {"method": "r²SCAN", "program": "dft", "energy_above_hull_meV_per_atom": 0, "magnetic_order": "none"}, "notes_on_the_results": {"notes": ["The electrons' response keeps r²SCAN's own gap, which is about 3.1 eV on its k-mesh, though a mesh can miss the band edges. The cell is clamped, as above its acoustic resonances, so the part that a piezoelectric strain adds is left out.", "The product n³r is largest for about the same light and field as r.", "The ratio of n³r to the clamped permittivity along the field is largest for about the same light and field as r."]}, "run_times": {"this_property": ["r²SCAN DFPT Raman tensors and χ⁽²⁾ with their ground state (9 atoms, 3×3×3 k-mesh, 4×4×4 k-mesh for the density and further k-points of its own for the field's response): 32 s on 16 vCPUs (AMD EPYC).", "r²SCAN DFPT Γ-point phonons, permittivity and Born charges with their ground state (9 atoms, 81 k-points, further k-points of its own for the field's response): 16 s on 16 vCPUs (AMD EPYC).", "Together these used 13 vCPU-minutes."]}}